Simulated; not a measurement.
{"material": "amorphous Y₀.₉Ti₀.₁O₁.₅₅ on 4H-SiC", "family": "amorphous insulators on GaN and silicon carbide", "design": {"channel": "4H-SiC", "host": "Y", "guest": "Ti", "share": 0.1, "nitrogen": 0}, "what": "one periodic stack of amorphous Y₀.₉Ti₀.₁O₁.₅₅ and 4H-SiC(0001), with two interfaces", "formula": "Ti4Y32C120H24O68Si120", "method": "Quenched from the melt with the learned potential PET-MAD, and partly relaxed in r²SCAN with the channel's inner planes held. The barriers use this stack's line-up, HSE06 edges for the channel, and dielectric-dependent PBE0 edges for the vibrating glass. The channel is two mirrored halves, whose backs are capped with hydrogen and face each other across a gap.", "check_against_measurements": {"summary": "Barriers for holes were compared with 18 photoemission values from three groups, mostly of simple oxides on GaN. A change of insulator within one group's values was 0.63 eV off, against 1.03 eV for predicting no change, but among the metal oxides alone it was hardly better than predicting no change. Barriers for electrons failed the same check (1.6 eV off, no better than no change), and oxynitrides, the interface's own dipole and the other properties are unchecked.", "properties": {"barrier for holes": {"bar": "missed, with an error in a change of 0.63 eV, where 0.5 was allowed and predicting no change gives 1.03", "least_change_taken_as_resolved": "0.65 eV"}}, "failed": {"barrier for electrons": "an error in a change of 1.63 eV, against a bar of 0.50 and 1.60 for predicting no change"}}, "known_limit": "Against 12 measured cases on GaN and SiC, ten of this method's conduction edges were within about 0.8 eV, as often high as low. MgO's was about 3 eV too low, and that of an oxide of Al and Ti 1.5 eV too high. So a change in the barrier for electrons between insulators was no better than predicting none.", "caveats": ["By our own rule, a cell is partly crystallised if its cations' strongest Bragg peak is over half a perfect crystal's. Glassy ones have 0.15 to 0.4 of it, and some lie between.", "The hybrid's gaps of these glasses can miss those of real films by about 2 eV either way. Silica's is 9.9 eV against a measured 8.9 (Afanas'ev and Stesmans, 2000), and MgO's barriers on GaN are 2.3 eV for holes and 0.1 for electrons, against a measured 1.2 and 2.8 (Supardan and colleagues, 2019)."], "caution": "Some of these results are doubtful; see the notes after them.", "quench_ps": 13.8, "partly_crystallised": false, "strongest_bragg_peak_of_the_cations": 0.471, "barriers_ev": {"electrons": -0.107, "holes": 2.713}, "r2scan_gap_at_one_k_point_ev": 1.876, "largest_force_left_ev_angstrom": 0.111, "structure_from_learned_potential": {"lattice_angstrom": [[9.228, 5.328, 0.0], [-9.228, 5.328, 0.0], [0.0, 0.0, 45.148]], "sites_fractional": [["Si", 0.9967, 0.5, 0.6087], ["Si", 0.1676, 0.8383, 0.6073], ["Si", 0.9983, 0.9996, 0.6063], ["Si", 0.1578, 0.3273, 0.6071], ["Si", 0.3328, 0.6627, 0.6073], ["Si", 0.3318, 0.1749, 0.6066], ["Si", 0.5029, 0.5039, 0.6057], ["Si", 0.6645, 0.8348, 0.6068], ["Si", 0.4946, 0.0007, 0.6053], ["Si", 0.6628, 0.334, 0.6082], ["Si", 0.8334, 0.6698, 0.6086], ["Si", 0.8258, 0.1634, 0.6083], ["C", 0.1662, 0.6676, 0.5945], ["C", 0.3302, 0.0043, 0.5927], ["C", 0.1625, 0.1665, 0.5924], ["C", 0.3293, 0.4954, 0.5934], ["C", 0.4967, 0.8323, 0.5931], ["C", 0.5006, 0.3366, 0.5925], ["C", 0.6689, 0.6707, 0.5928], ["C", 0.8312, 0.0009, 0.5932], ["C", 0.664, 0.1674, 0.5933], ["C", 0.8317, 0.5018, 0.5944], ["C", 0.9993, 0.8331, 0.5933], ["C", 0.994, 0.332, 0.5942], ["Si", 0.1664, 0.6668, 0.5519], ["Si", 0.3324, 0.0008, 0.5511], ["Si", 0.166, 0.1667, 0.551], ["Si", 0.3322, 0.4988, 0.5514], ["Si", 0.4993, 0.8328, 0.5512], ["Si", 0.5004, 0.3338, 0.5511], ["Si", 0.6677, 0.6675, 0.5512], ["Si", 0.8329, 0.0003, 0.5514], ["Si", 0.6667, 0.1672, 0.5514], ["Si", 0.833, 0.5004, 0.552], ["Si", 0.9997, 0.8329, 0.5514], ["Si", 0.9986, 0.333, 0.5518], ["C", 0.1667, 0.5, 0.5374], ["C", 0.3333, 0.8333, 0.5374], ["C", 0.1667, 1.0, 0.5374], ["C", 0.3333, 0.3333, 0.5374], ["C", 0.5, 0.6667, 0.5374], ["C", 0.5, 0.1667, 0.5374], ["C", 0.6667, 0.5, 0.5374], ["C", 0.8333, 0.8333, 0.5374], ["C", 0.6667, 1.0, 0.5374], ["C", 0.8333, 0.3333, 0.5374], ["C", 0.0, 0.6667, 0.5374], ["C", 0.0, 0.1667, 0.5374], ["Si", 0.1667, 0.5, 0.4955], ["Si", 0.3333, 0.8333, 0.4955], ["Si", 0.1667, 1.0, 0.4955], ["Si", 0.3333, 0.3333, 0.4955], ["Si", 0.5, 0.6667, 0.4955], ["Si", 0.5, 0.1667, 0.4955], ["Si", 0.6667, 0.5, 0.4955], ["Si", 0.8333, 0.8333, 0.4955], ["Si", 0.6667, 1.0, 0.4955], ["Si", 0.8333, 0.3333, 0.4955], ["Si", 0.0, 0.6667, 0.4955], ["Si", 0.0, 0.1667, 0.4955], ["C", 0.1667, 0.6667, 0.4815], ["C", 0.3333, 0.0, 0.4815], ["C", 0.1667, 0.1667, 0.4815], ["C", 0.3333, 0.5, 0.4815], ["C", 0.5, 0.8333, 0.4815], ["C", 0.5, 0.3333, 0.4815], ["C", 0.6667, 0.6667, 0.4815], ["C", 0.8333, 0.0, 0.4815], ["C", 0.6667, 0.1667, 0.4815], ["C", 0.8333, 0.5, 0.4815], ["C", 0.0, 0.8333, 0.4815], ["C", 0.0, 0.3333, 0.4815], ["Si", 0.1667, 0.6667, 0.4397], ["Si", 0.3333, 0.0, 0.4397], ["Si", 0.1667, 0.1667, 0.4397], ["Si", 0.3333, 0.5, 0.4397], ["Si", 0.5, 0.8333, 0.4397], ["Si", 0.5, 0.3333, 0.4397], ["Si", 0.6667, 0.6667, 0.4397], ["Si", 0.8333, 0.0, 0.4397], ["Si", 0.6667, 0.1667, 0.4397], ["Si", 0.8333, 0.5, 0.4397], ["Si", 0.0, 0.8333, 0.4397], ["Si", 0.0, 0.3333, 0.4397], ["C", 1.0, 0.5, 0.4259], ["C", 0.1667, 0.8333, 0.4259], ["C", 0.0, 0.0, 0.4259], ["C", 0.1667, 0.3333, 0.4259], ["C", 0.3333, 0.6667, 0.4259], ["C", 0.3333, 0.1667, 0.4259], ["C", 0.5, 0.5, 0.4259], ["C", 0.6667, 0.8333, 0.4259], ["C", 0.5, 1.0, 0.4259], ["C", 0.6667, 0.3333, 0.4259], ["C", 0.8333, 0.6667, 0.4259], ["C", 0.8333, 0.1667, 0.4259], ["Si", 1.0, 0.5, 0.3839], ["Si", 0.1667, 0.8333, 0.3839], ["Si", 0.0, 0.0, 0.3839], ["Si", 0.1667, 0.3333, 0.3839], ["Si", 0.3333, 0.6667, 0.3839], ["Si", 0.3333, 0.1667, 0.3839], ["Si", 0.5, 0.5, 0.3839], ["Si", 0.6667, 0.8333, 0.3839], ["Si", 0.5, 1.0, 0.3839], ["Si", 0.6667, 0.3333, 0.3839], ["Si", 0.8333, 0.6667, 0.3839], ["Si", 0.8333, 0.1667, 0.3839], ["C", 0.1667, 0.6667, 0.3699], ["C", 0.3333, 0.0, 0.3699], ["C", 0.1667, 0.1667, 0.3699], ["C", 0.3333, 0.5, 0.3699], ["C", 0.5, 0.8333, 0.3699], ["C", 0.5, 0.3333, 0.3699], ["C", 0.6667, 0.6667, 0.3699], ["C", 0.8333, 0.0, 0.3699], ["C", 0.6667, 0.1667, 0.3699], ["C", 0.8333, 0.5, 0.3699], ["C", 0.0, 0.8333, 0.3699], ["C", 0.0, 0.3333, 0.3699], ["H", 0.1667, 0.6667, 0.3462], ["H", 0.3333, 0.0, 0.3462], ["H", 0.1667, 0.1667, 0.3462], ["H", 0.3333, 0.5, 0.3462], ["H", 0.5, 0.8333, 0.3462], ["H", 0.5, 0.3333, 0.3462], ["H", 0.6667, 0.6667, 0.3462], ["H", 0.8333, 0.0, 0.3462], ["H", 0.6667, 0.1667, 0.3462], ["H", 0.8333, 0.5, 0.3462], ["H", 0.0, 0.8333, 0.3462], ["H", 0.0, 0.3333, 0.3462], ["Si", 0.0019, 0.5077, 0.0024], ["Si", 0.1699, 0.8379, 0.0018], ["Si", 0.0056, 0.0037, 0.9997], ["Si", 0.1688, 0.3373, 0.9977], ["Si", 0.3319, 0.6691, 0.9998], ["Si", 0.3359, 0.1703, 0.9984], ["Si", 0.502, 0.5053, 0.0002], ["Si", 0.6674, 0.8337, 0.9996], ["Si", 0.5029, 0.0022, 0.9997], ["Si", 0.6725, 0.3355, 0.9996], ["Si", 0.834, 0.6703, 0.9989], ["Si", 0.8379, 0.1682, 0.0007], ["C", 0.1695, 0.6712, 0.0151], ["C", 0.3373, 0.0045, 0.0139], ["C", 0.1697, 0.1717, 0.0132], ["C", 0.3333, 0.503, 0.0134], ["C", 0.4999, 0.834, 0.0133], ["C", 0.5039, 0.3365, 0.0127], ["C", 0.6685, 0.6694, 0.0143], ["C", 0.8362, 0.0009, 0.0138], ["C", 0.6698, 0.1682, 0.0137], ["C", 0.8339, 0.5035, 0.0144], ["C", 0.0016, 0.8358, 0.0138], ["C", 0.0029, 0.3382, 0.0135], ["Si", 0.1675, 0.6675, 0.0564], ["Si", 0.3342, 0.0012, 0.0556], ["Si", 0.1673, 0.1679, 0.0551], ["Si", 0.3331, 0.5004, 0.0554], ["Si", 0.4998, 0.8331, 0.0555], ["Si", 0.5006, 0.3337, 0.0551], ["Si", 0.6671, 0.6672, 0.0557], ["Si", 0.8339, 0.9999, 0.0556], ["Si", 0.667, 0.1669, 0.0556], ["Si", 0.8328, 0.5006, 0.0559], ["Si", 0.9998, 0.8337, 0.0557], ["Si", 0.0008, 0.3339, 0.0556], ["C", 0.1667, 0.5, 0.0696], ["C", 0.3333, 0.8333, 0.0696], ["C", 0.1667, 1.0, 0.0696], ["C", 0.3333, 0.3333, 0.0696], ["C", 0.5, 0.6667, 0.0696], ["C", 0.5, 0.1667, 0.0696], ["C", 0.6667, 0.5, 0.0696], ["C", 0.8333, 0.8333, 0.0696], ["C", 0.6667, 1.0, 0.0696], ["C", 0.8333, 0.3333, 0.0696], ["C", 0.0, 0.6667, 0.0696], ["C", 0.0, 0.1667, 0.0696], ["Si", 0.1667, 0.5, 0.1115], ["Si", 0.3333, 0.8333, 0.1115], ["Si", 0.1667, 1.0, 0.1115], ["Si", 0.3333, 0.3333, 0.1115], ["Si", 0.5, 0.6667, 0.1115], ["Si", 0.5, 0.1667, 0.1115], ["Si", 0.6667, 0.5, 0.1115], ["Si", 0.8333, 0.8333, 0.1115], ["Si", 0.6667, 1.0, 0.1115], ["Si", 0.8333, 0.3333, 0.1115], ["Si", 0.0, 0.6667, 0.1115], ["Si", 0.0, 0.1667, 0.1115], ["C", 0.1667, 0.6667, 0.1255], ["C", 0.3333, 0.0, 0.1255], ["C", 0.1667, 0.1667, 0.1255], ["C", 0.3333, 0.5, 0.1255], ["C", 0.5, 0.8333, 0.1255], ["C", 0.5, 0.3333, 0.1255], ["C", 0.6667, 0.6667, 0.1255], ["C", 0.8333, 0.0, 0.1255], ["C", 0.6667, 0.1667, 0.1255], ["C", 0.8333, 0.5, 0.1255], ["C", 0.0, 0.8333, 0.1255], ["C", 0.0, 0.3333, 0.1255], ["Si", 0.1667, 0.6667, 0.1673], ["Si", 0.3333, 0.0, 0.1673], ["Si", 0.1667, 0.1667, 0.1673], ["Si", 0.3333, 0.5, 0.1673], ["Si", 0.5, 0.8333, 0.1673], ["Si", 0.5, 0.3333, 0.1673], ["Si", 0.6667, 0.6667, 0.1673], ["Si", 0.8333, 0.0, 0.1673], ["Si", 0.6667, 0.1667, 0.1673], ["Si", 0.8333, 0.5, 0.1673], ["Si", 0.0, 0.8333, 0.1673], ["Si", 0.0, 0.3333, 0.1673], ["C", 1.0, 0.5, 0.1811], ["C", 0.1667, 0.8333, 0.1811], ["C", 0.0, 0.0, 0.1811], ["C", 0.1667, 0.3333, 0.1811], ["C", 0.3333, 0.6667, 0.1811], ["C", 0.3333, 0.1667, 0.1811], ["C", 0.5, 0.5, 0.1811], ["C", 0.6667, 0.8333, 0.1811], ["C", 0.5, 1.0, 0.1811], ["C", 0.6667, 0.3333, 0.1811], ["C", 0.8333, 0.6667, 0.1811], ["C", 0.8333, 0.1667, 0.1811], ["Si", 1.0, 0.5, 0.2231], ["Si", 0.1667, 0.8333, 0.2231], ["Si", 0.0, 0.0, 0.2231], ["Si", 0.1667, 0.3333, 0.2231], ["Si", 0.3333, 0.6667, 0.2231], ["Si", 0.3333, 0.1667, 0.2231], ["Si", 0.5, 0.5, 0.2231], ["Si", 0.6667, 0.8333, 0.2231], ["Si", 0.5, 1.0, 0.2231], ["Si", 0.6667, 0.3333, 0.2231], ["Si", 0.8333, 0.6667, 0.2231], ["Si", 0.8333, 0.1667, 0.2231], ["C", 0.1667, 0.6667, 0.237], ["C", 0.3333, 0.0, 0.237], ["C", 0.1667, 0.1667, 0.237], ["C", 0.3333, 0.5, 0.237], ["C", 0.5, 0.8333, 0.237], ["C", 0.5, 0.3333, 0.237], ["C", 0.6667, 0.6667, 0.237], ["C", 0.8333, 0.0, 0.237], ["C", 0.6667, 0.1667, 0.237], ["C", 0.8333, 0.5, 0.237], ["C", 0.0, 0.8333, 0.237], ["C", 0.0, 0.3333, 0.237], ["H", 0.1667, 0.6667, 0.2607], ["H", 0.3333, 0.0, 0.2607], ["H", 0.1667, 0.1667, 0.2607], ["H", 0.3333, 0.5, 0.2607], ["H", 0.5, 0.8333, 0.2607], ["H", 0.5, 0.3333, 0.2607], ["H", 0.6667, 0.6667, 0.2607], ["H", 0.8333, 0.0, 0.2607], ["H", 0.6667, 0.1667, 0.2607], ["H", 0.8333, 0.5, 0.2607], ["H", 0.0, 0.8333, 0.2607], ["H", 0.0, 0.3333, 0.2607], ["O", 0.9236, 0.2793, 0.703], ["O", 0.486, 0.8191, 0.9109], ["O", 0.8666, 0.9186, 0.6993], ["Y", 0.3894, 0.7531, 0.7336], ["O", 0.2134, 0.0834, 0.88], ["O", 0.6588, 0.8369, 0.6432], ["O", 0.3646, 0.8739, 0.6954], ["O", 0.1717, 0.8333, 0.9652], ["O", 0.659, 0.3312, 0.6441], ["O", 0.792, 0.4396, 0.9002], ["Y", 0.2139, 0.0672, 0.7456], ["Y", 0.3967, 0.0933, 0.6739], ["O", 0.5113, 0.251, 0.8507], ["O", 0.1971, 0.0554, 0.698], ["Y", 0.0283, 0.6336, 0.8744], ["O", 0.3148, 0.514, 0.8775], ["Ti", 0.917, 0.4052, 0.8044], ["Y", 0.9741, 0.1418, 0.674], ["O", 0.3341, 0.1965, 0.642], ["O", 0.5295, 0.4751, 0.7967], ["O", 0.2188, 0.5951, 0.7638], ["O", 0.1048, 0.202, 0.7523], ["Y", 0.3421, 0.5416, 0.7946], ["O", 0.0722, 0.3665, 0.8051], ["Y", 0.6644, 0.6814, 0.6744], ["Y", 0.1197, 0.3563, 0.8545], ["O", 0.7347, 0.2386, 0.8117], ["O", 0.3095, 0.6654, 0.9623], ["O", 0.515, 0.6649, 0.7594], ["Y", 0.1882, 0.0047, 0.9316], ["O", 0.0063, 0.5304, 0.9657], ["O", 0.0983, 0.5205, 0.9135], ["Y", 0.1536, 0.8316, 0.8054], ["O", 0.7363, 0.1298, 0.9102], ["O", 0.3299, 0.1614, 0.9628], ["Y", 0.0815, 0.3878, 0.7386], ["O", 0.9434, 0.4136, 0.8508], ["O", 0.0184, 0.8265, 0.8472], ["Y", 0.4084, 0.23, 0.806], ["O", 0.7941, 0.946, 0.792], ["Ti", 0.5414, 0.9994, 0.924], ["O", 0.8914, 0.3773, 0.7625], ["Y", 0.9374, 0.6217, 0.7478], ["O", 0.6684, 0.8362, 0.9638], ["Y", 0.6657, 0.4949, 0.9357], ["O", 0.9502, 0.9348, 0.9038], ["Y", 0.6845, 0.7075, 0.8075], ["O", 0.5688, 0.0014, 0.8557], ["O", 0.8365, 0.6829, 0.6454], ["Y", 0.6027, 0.965, 0.6751], ["O", 0.1426, 0.7859, 0.9108], ["O", 0.4541, 0.2264, 0.7561], ["Ti", 0.029, 0.9833, 0.8679], ["O", 0.6935, 0.3404, 0.963], ["O", 0.7331, 0.4392, 0.7251], ["Y", 0.7082, 0.2466, 0.865], ["O", 0.2369, 0.5417, 0.7037], ["O", 0.1727, 0.8474, 0.6441], ["O", 0.4832, 0.9992, 0.6412], ["O", 0.8135, 0.1487, 0.6453], ["Y", 0.6586, 0.2149, 0.7425], ["Y", 0.3379, 0.5003, 0.9315], ["Y", 0.7328, 0.8684, 0.7428], ["O", 0.287, 0.3422, 0.8276], ["O", 0.5916, 0.9817, 0.7545], ["O", 0.4774, 0.4339, 0.9093], ["O", 0.6139, 0.1648, 0.6964], ["O", 0.1726, 0.0563, 0.7973], ["Y", 0.0184, 0.8579, 0.6768], ["O", 0.9951, 0.654, 0.6991], ["Ti", 0.1562, 0.6733, 0.9413], ["Y", 0.8767, 0.3463, 0.9347], ["O", 0.1413, 0.3107, 0.644], ["O", 0.5785, 0.7928, 0.7046], ["Y", 0.3565, 0.9972, 0.8627], ["O", 0.1307, 0.8395, 0.7572], ["Y", 0.8129, 0.3909, 0.6796], ["O", 0.1726, 0.3484, 0.9616], ["O", 0.5154, 0.5231, 0.6416], ["Y", 0.5691, 0.4849, 0.7452], ["Y", 0.5893, 0.9881, 0.8054], ["O", 0.9988, 0.9985, 0.6425], ["O", 0.4898, 0.7495, 0.8148], ["Y", 0.4615, 0.7485, 0.8645], ["Y", 0.3308, 0.4552, 0.6702], ["O", 0.5108, 0.0025, 0.9635], ["O", 0.9898, 0.1171, 0.8493], ["O", 0.9579, 0.5944, 0.8013], ["O", 0.9966, 0.5007, 0.6451], ["O", 0.0122, 0.0038, 0.9632], ["O", 0.5006, 0.5138, 0.9643], ["O", 0.8258, 0.6654, 0.9632], ["O", 0.781, 0.6937, 0.7583], ["Y", 0.473, 0.436, 0.8632], ["Y", 0.0184, 0.1289, 0.7987], ["O", 0.5005, 0.491, 0.7009], ["O", 0.387, 0.0031, 0.8107], ["O", 0.6203, 0.6625, 0.8539], ["O", 0.2409, 0.7526, 0.8509], ["Y", 0.832, 0.9862, 0.9371], ["Y", 0.1852, 0.6761, 0.6726], ["O", 0.8492, 0.1691, 0.9645], ["O", 0.333, 0.6447, 0.6437], ["O", 0.4268, 0.0583, 0.9085]]}, "structure_after_r2scan": {"lattice_angstrom": [[9.228, 5.328, 0.0], [-9.228, 5.328, 0.0], [0.0, 0.0, 45.148]], "sites_fractional": [["Si", 0.9954, 0.4966, 0.6084], ["Si", 0.1675, 0.8354, 0.6075], ["Si", 0.9984, 0.9969, 0.6062], ["Si", 0.1569, 0.3246, 0.6069], ["Si", 0.3328, 0.6604, 0.6075], ["Si", 0.3311, 0.1722, 0.6067], ["Si", 0.5016, 0.5009, 0.6052], ["Si", 0.6647, 0.8323, 0.6067], ["Si", 0.4945, 0.998, 0.6053], ["Si", 0.6614, 0.3312, 0.6079], ["Si", 0.8329, 0.6667, 0.6081], ["Si", 0.8253, 0.1619, 0.6079], ["C", 0.1657, 0.6651, 0.5948], ["C", 0.3301, 0.002, 0.5929], ["C", 0.1623, 0.1642, 0.5924], ["C", 0.3284, 0.4934, 0.5934], ["C", 0.4968, 0.8301, 0.5932], ["C", 0.4994, 0.3341, 0.5924], ["C", 0.6681, 0.6682, 0.5928], ["C", 0.8313, 0.9991, 0.5934], ["C", 0.6631, 0.1651, 0.5932], ["C", 0.8308, 0.4988, 0.5942], ["C", 0.9993, 0.8309, 0.5933], ["C", 0.9937, 0.33, 0.594], ["Si", 0.1664, 0.6664, 0.5519], ["Si", 0.3323, 0.0004, 0.5512], ["Si", 0.166, 0.1663, 0.551], ["Si", 0.3319, 0.4983, 0.5513], ["Si", 0.4993, 0.8324, 0.5513], ["Si", 0.5002, 0.3333, 0.5511], ["Si", 0.6676, 0.6672, 0.5511], ["Si", 0.8329, 0.0, 0.5514], ["Si", 0.6665, 0.1668, 0.5514], ["Si", 0.8328, 0.4999, 0.5519], ["Si", 0.9999, 0.8326, 0.5514], ["Si", 0.9985, 0.3325, 0.5517], ["C", 0.1667, 0.5, 0.5374], ["C", 0.3333, 0.8333, 0.5374], ["C", 0.1667, 1.0, 0.5374], ["C", 0.3333, 0.3333, 0.5374], ["C", 0.5, 0.6667, 0.5374], ["C", 0.5, 0.1667, 0.5374], ["C", 0.6667, 0.5, 0.5374], ["C", 0.8333, 0.8333, 0.5374], ["C", 0.6667, 1.0, 0.5374], ["C", 0.8333, 0.3333, 0.5374], ["C", 0.0, 0.6667, 0.5374], ["C", 0.0, 0.1667, 0.5374], ["Si", 0.1667, 0.5, 0.4955], ["Si", 0.3333, 0.8333, 0.4955], ["Si", 0.1667, 1.0, 0.4955], ["Si", 0.3333, 0.3333, 0.4955], ["Si", 0.5, 0.6667, 0.4955], ["Si", 0.5, 0.1667, 0.4955], ["Si", 0.6667, 0.5, 0.4955], ["Si", 0.8333, 0.8333, 0.4955], ["Si", 0.6667, 1.0, 0.4955], ["Si", 0.8333, 0.3333, 0.4955], ["Si", 0.0, 0.6667, 0.4955], ["Si", 0.0, 0.1667, 0.4955], ["C", 0.1667, 0.6667, 0.4815], ["C", 0.3333, 0.0, 0.4815], ["C", 0.1667, 0.1667, 0.4815], ["C", 0.3333, 0.5, 0.4815], ["C", 0.5, 0.8333, 0.4815], ["C", 0.5, 0.3333, 0.4815], ["C", 0.6667, 0.6667, 0.4815], ["C", 0.8333, 0.0, 0.4815], ["C", 0.6667, 0.1667, 0.4815], ["C", 0.8333, 0.5, 0.4815], ["C", 0.0, 0.8333, 0.4815], ["C", 0.0, 0.3333, 0.4815], ["Si", 0.1667, 0.6667, 0.4397], ["Si", 0.3333, 0.0, 0.4397], ["Si", 0.1667, 0.1667, 0.4397], ["Si", 0.3333, 0.5, 0.4397], ["Si", 0.5, 0.8333, 0.4397], ["Si", 0.5, 0.3333, 0.4397], ["Si", 0.6667, 0.6667, 0.4397], ["Si", 0.8333, 0.0, 0.4397], ["Si", 0.6667, 0.1667, 0.4397], ["Si", 0.8333, 0.5, 0.4397], ["Si", 0.0, 0.8333, 0.4397], ["Si", 0.0, 0.3333, 0.4397], ["C", 1.0, 0.5, 0.4259], ["C", 0.1667, 0.8333, 0.4259], ["C", 0.0, 0.0, 0.4259], ["C", 0.1667, 0.3333, 0.4259], ["C", 0.3333, 0.6667, 0.4259], ["C", 0.3333, 0.1667, 0.4259], ["C", 0.5, 0.5, 0.4259], ["C", 0.6667, 0.8333, 0.4259], ["C", 0.5, 1.0, 0.4259], ["C", 0.6667, 0.3333, 0.4259], ["C", 0.8333, 0.6667, 0.4259], ["C", 0.8333, 0.1667, 0.4259], ["Si", 1.0, 0.5, 0.3839], ["Si", 0.1667, 0.8333, 0.3839], ["Si", 0.0, 0.0, 0.3839], ["Si", 0.1667, 0.3333, 0.3839], ["Si", 0.3333, 0.6667, 0.3839], ["Si", 0.3333, 0.1667, 0.3839], ["Si", 0.5, 0.5, 0.3839], ["Si", 0.6667, 0.8333, 0.3839], ["Si", 0.5, 1.0, 0.3839], ["Si", 0.6667, 0.3333, 0.3839], ["Si", 0.8333, 0.6667, 0.3839], ["Si", 0.8333, 0.1667, 0.3839], ["C", 0.1667, 0.6667, 0.3699], ["C", 0.3333, 0.0, 0.3699], ["C", 0.1667, 0.1667, 0.3699], ["C", 0.3333, 0.5, 0.3699], ["C", 0.5, 0.8333, 0.3699], ["C", 0.5, 0.3333, 0.3699], ["C", 0.6667, 0.6667, 0.3699], ["C", 0.8333, 0.0, 0.3699], ["C", 0.6667, 0.1667, 0.3699], ["C", 0.8333, 0.5, 0.3699], ["C", 0.0, 0.8333, 0.3699], ["C", 0.0, 0.3333, 0.3699], ["H", 0.1667, 0.6667, 0.3462], ["H", 0.3333, 0.0, 0.3462], ["H", 0.1667, 0.1667, 0.3462], ["H", 0.3333, 0.5, 0.3462], ["H", 0.5, 0.8333, 0.3462], ["H", 0.5, 0.3333, 0.3462], ["H", 0.6667, 0.6667, 0.3462], ["H", 0.8333, 0.0, 0.3462], ["H", 0.6667, 0.1667, 0.3462], ["H", 0.8333, 0.5, 0.3462], ["H", 0.0, 0.8333, 0.3462], ["H", 0.0, 0.3333, 0.3462], ["Si", 0.0011, 0.505, 0.0024], ["Si", 0.1693, 0.8347, 0.0018], ["Si", 0.007, 0.0019, 0.0001], ["Si", 0.169, 0.3351, 0.9976], ["Si", 0.3319, 0.6668, 0.0002], ["Si", 0.3362, 0.1681, 0.9984], ["Si", 0.5023, 0.5032, 0.0002], ["Si", 0.6667, 0.8321, 0.9996], ["Si", 0.5021, 0.9996, 0.9999], ["Si", 0.6724, 0.3331, 0.9998], ["Si", 0.8337, 0.6685, 0.9989], ["Si", 0.8379, 0.1657, 0.0008], ["C", 0.1689, 0.6684, 0.0151], ["C", 0.3367, 0.002, 0.0137], ["C", 0.1704, 0.1703, 0.0132], ["C", 0.3338, 0.501, 0.0133], ["C", 0.4998, 0.8323, 0.0134], ["C", 0.5039, 0.3345, 0.0126], ["C", 0.6684, 0.6683, 0.0141], ["C", 0.8366, 0.9988, 0.0137], ["C", 0.6694, 0.1656, 0.0136], ["C", 0.8338, 0.5019, 0.0143], ["C", 0.0017, 0.8335, 0.0138], ["C", 0.0028, 0.3361, 0.0133], ["Si", 0.1672, 0.667, 0.0564], ["Si", 0.334, 0.0007, 0.0556], ["Si", 0.1675, 0.1677, 0.0551], ["Si", 0.3331, 0.5, 0.0554], ["Si", 0.4997, 0.8326, 0.0555], ["Si", 0.5006, 0.3333, 0.0551], ["Si", 0.6671, 0.667, 0.0556], ["Si", 0.8339, 0.9994, 0.0556], ["Si", 0.6669, 0.1664, 0.0556], ["Si", 0.8328, 0.5003, 0.0559], ["Si", 0.9998, 0.8332, 0.0557], ["Si", 0.0008, 0.3336, 0.0555], ["C", 0.1667, 0.5, 0.0696], ["C", 0.3333, 0.8333, 0.0696], ["C", 0.1667, 1.0, 0.0696], ["C", 0.3333, 0.3333, 0.0696], ["C", 0.5, 0.6667, 0.0696], ["C", 0.5, 0.1667, 0.0696], ["C", 0.6667, 0.5, 0.0696], ["C", 0.8333, 0.8333, 0.0696], ["C", 0.6667, 1.0, 0.0696], ["C", 0.8333, 0.3333, 0.0696], ["C", 0.0, 0.6667, 0.0696], ["C", 0.0, 0.1667, 0.0696], ["Si", 0.1667, 0.5, 0.1115], ["Si", 0.3333, 0.8333, 0.1115], ["Si", 0.1667, 1.0, 0.1115], ["Si", 0.3333, 0.3333, 0.1115], ["Si", 0.5, 0.6667, 0.1115], ["Si", 0.5, 0.1667, 0.1115], ["Si", 0.6667, 0.5, 0.1115], ["Si", 0.8333, 0.8333, 0.1115], ["Si", 0.6667, 1.0, 0.1115], ["Si", 0.8333, 0.3333, 0.1115], ["Si", 0.0, 0.6667, 0.1115], ["Si", 0.0, 0.1667, 0.1115], ["C", 0.1667, 0.6667, 0.1255], ["C", 0.3333, 0.0, 0.1255], ["C", 0.1667, 0.1667, 0.1255], ["C", 0.3333, 0.5, 0.1255], ["C", 0.5, 0.8333, 0.1255], ["C", 0.5, 0.3333, 0.1255], ["C", 0.6667, 0.6667, 0.1255], ["C", 0.8333, 0.0, 0.1255], ["C", 0.6667, 0.1667, 0.1255], ["C", 0.8333, 0.5, 0.1255], ["C", 0.0, 0.8333, 0.1255], ["C", 0.0, 0.3333, 0.1255], ["Si", 0.1667, 0.6667, 0.1673], ["Si", 0.3333, 0.0, 0.1673], ["Si", 0.1667, 0.1667, 0.1673], ["Si", 0.3333, 0.5, 0.1673], ["Si", 0.5, 0.8333, 0.1673], ["Si", 0.5, 0.3333, 0.1673], ["Si", 0.6667, 0.6667, 0.1673], ["Si", 0.8333, 0.0, 0.1673], ["Si", 0.6667, 0.1667, 0.1673], ["Si", 0.8333, 0.5, 0.1673], ["Si", 0.0, 0.8333, 0.1673], ["Si", 0.0, 0.3333, 0.1673], ["C", 1.0, 0.5, 0.1811], ["C", 0.1667, 0.8333, 0.1811], ["C", 0.0, 0.0, 0.1811], ["C", 0.1667, 0.3333, 0.1811], ["C", 0.3333, 0.6667, 0.1811], ["C", 0.3333, 0.1667, 0.1811], ["C", 0.5, 0.5, 0.1811], ["C", 0.6667, 0.8333, 0.1811], ["C", 0.5, 1.0, 0.1811], ["C", 0.6667, 0.3333, 0.1811], ["C", 0.8333, 0.6667, 0.1811], ["C", 0.8333, 0.1667, 0.1811], ["Si", 1.0, 0.5, 0.2231], ["Si", 0.1667, 0.8333, 0.2231], ["Si", 0.0, 0.0, 0.2231], ["Si", 0.1667, 0.3333, 0.2231], ["Si", 0.3333, 0.6667, 0.2231], ["Si", 0.3333, 0.1667, 0.2231], ["Si", 0.5, 0.5, 0.2231], ["Si", 0.6667, 0.8333, 0.2231], ["Si", 0.5, 1.0, 0.2231], ["Si", 0.6667, 0.3333, 0.2231], ["Si", 0.8333, 0.6667, 0.2231], ["Si", 0.8333, 0.1667, 0.2231], ["C", 0.1667, 0.6667, 0.237], ["C", 0.3333, 0.0, 0.237], ["C", 0.1667, 0.1667, 0.237], ["C", 0.3333, 0.5, 0.237], ["C", 0.5, 0.8333, 0.237], ["C", 0.5, 0.3333, 0.237], ["C", 0.6667, 0.6667, 0.237], ["C", 0.8333, 0.0, 0.237], ["C", 0.6667, 0.1667, 0.237], ["C", 0.8333, 0.5, 0.237], ["C", 0.0, 0.8333, 0.237], ["C", 0.0, 0.3333, 0.237], ["H", 0.1667, 0.6667, 0.2607], ["H", 0.3333, 0.0, 0.2607], ["H", 0.1667, 0.1667, 0.2607], ["H", 0.3333, 0.5, 0.2607], ["H", 0.5, 0.8333, 0.2607], ["H", 0.5, 0.3333, 0.2607], ["H", 0.6667, 0.6667, 0.2607], ["H", 0.8333, 0.0, 0.2607], ["H", 0.6667, 0.1667, 0.2607], ["H", 0.8333, 0.5, 0.2607], ["H", 0.0, 0.8333, 0.2607], ["H", 0.0, 0.3333, 0.2607], ["O", 0.9121, 0.2562, 0.7051], ["O", 0.4777, 0.795, 0.9109], ["O", 0.8616, 0.9065, 0.6991], ["Y", 0.3849, 0.7335, 0.7334], ["O", 0.219, 0.0756, 0.8809], ["O", 0.6617, 0.8321, 0.6433], ["O", 0.3621, 0.8588, 0.6958], ["O", 0.1711, 0.8263, 0.9651], ["O", 0.6548, 0.3263, 0.6439], ["O", 0.7901, 0.4258, 0.9], ["Y", 0.2173, 0.0474, 0.7459], ["Y", 0.3935, 0.084, 0.6734], ["O", 0.5087, 0.2298, 0.8507], ["O", 0.1964, 0.0411, 0.6987], ["Y", 0.0306, 0.6155, 0.8754], ["O", 0.3106, 0.4937, 0.8766], ["Ti", 0.9128, 0.3853, 0.8053], ["Y", 0.9677, 0.1324, 0.6729], ["O", 0.3318, 0.1908, 0.6423], ["O", 0.5265, 0.4526, 0.7951], ["O", 0.2176, 0.5742, 0.764], ["O", 0.1184, 0.1944, 0.7536], ["Y", 0.3405, 0.5181, 0.7941], ["O", 0.068, 0.3463, 0.8055], ["Y", 0.6632, 0.6683, 0.6734], ["Y", 0.1162, 0.336, 0.8544], ["O", 0.732, 0.2184, 0.812], ["O", 0.3092, 0.6611, 0.9627], ["O", 0.5135, 0.6442, 0.7589], ["Y", 0.1902, 0.9971, 0.9327], ["O", 0.0049, 0.5244, 0.9654], ["O", 0.0982, 0.511, 0.9137], ["Y", 0.1538, 0.81, 0.8056], ["O", 0.7352, 0.1126, 0.9103], ["O", 0.3321, 0.1579, 0.9627], ["Y", 0.0783, 0.3684, 0.7391], ["O", 0.9399, 0.392, 0.8513], ["O", 0.0338, 0.8173, 0.8485], ["Y", 0.4085, 0.2094, 0.806], ["O", 0.7954, 0.9257, 0.7913], ["Ti", 0.541, 0.9785, 0.9249], ["O", 0.8909, 0.3608, 0.763], ["Y", 0.9366, 0.6026, 0.7474], ["O", 0.6664, 0.8358, 0.9634], ["Y", 0.6668, 0.49, 0.936], ["O", 0.9532, 0.9236, 0.9044], ["Y", 0.6795, 0.6852, 0.8062], ["O", 0.5658, 0.9787, 0.8554], ["O", 0.8372, 0.6776, 0.6449], ["Y", 0.5913, 0.9452, 0.6751], ["O", 0.1476, 0.7783, 0.9101], ["O", 0.457, 0.206, 0.7558], ["Ti", 0.0349, 0.97, 0.8688], ["O", 0.6947, 0.3367, 0.9632], ["O", 0.7346, 0.4206, 0.7242], ["Y", 0.7038, 0.225, 0.8661], ["O", 0.2276, 0.5244, 0.7035], ["O", 0.1734, 0.8422, 0.6445], ["O", 0.4826, 0.9925, 0.6412], ["O", 0.8132, 0.1511, 0.6451], ["Y", 0.6645, 0.1976, 0.7413], ["Y", 0.3409, 0.4999, 0.932], ["Y", 0.7275, 0.8471, 0.7422], ["O", 0.2831, 0.3181, 0.827], ["O", 0.5914, 0.9622, 0.7541], ["O", 0.4804, 0.4317, 0.9094], ["O", 0.6097, 0.1484, 0.6956], ["O", 0.1715, 0.0335, 0.7969], ["Y", 0.0158, 0.8495, 0.6765], ["O", 0.9942, 0.6475, 0.6993], ["Ti", 0.1562, 0.6664, 0.9416], ["Y", 0.8745, 0.337, 0.9352], ["O", 0.1381, 0.306, 0.6439], ["O", 0.5708, 0.7704, 0.7041], ["Y", 0.3512, 0.972, 0.8636], ["O", 0.1335, 0.8181, 0.7574], ["Y", 0.8079, 0.3692, 0.678], ["O", 0.1735, 0.3459, 0.9614], ["O", 0.5122, 0.5168, 0.6412], ["Y", 0.5681, 0.4625, 0.7441], ["Y", 0.5875, 0.9686, 0.8055], ["O", 0.9989, 0.9933, 0.6424], ["O", 0.488, 0.7285, 0.814], ["Y", 0.4606, 0.7273, 0.8641], ["Y", 0.3293, 0.4454, 0.6699], ["O", 0.5072, 0.9948, 0.9635], ["O", 0.9906, 0.0972, 0.8492], ["O", 0.9541, 0.5747, 0.802], ["O", 0.9931, 0.4931, 0.6449], ["O", 0.017, 0.0008, 0.9635], ["O", 0.5024, 0.5105, 0.9642], ["O", 0.826, 0.6638, 0.963], ["O", 0.779, 0.6731, 0.7572], ["Y", 0.468, 0.4125, 0.864], ["Y", 0.0213, 0.1102, 0.799], ["O", 0.4994, 0.4742, 0.7003], ["O", 0.3855, 0.9812, 0.8109], ["O", 0.6154, 0.6371, 0.8525], ["O", 0.2427, 0.7295, 0.851], ["Y", 0.8382, 0.9804, 0.9378], ["Y", 0.1798, 0.664, 0.6725], ["O", 0.8498, 0.1632, 0.9646], ["O", 0.3341, 0.6417, 0.644], ["O", 0.4343, 0.0437, 0.908]]}, "definitions": "The barrier for holes is the channel's valence edge less the insulator's, and that for electrons is the insulator's conduction edge less the channel's. By our own rule, the glass's valence edge passes over one filled level for every 20 anions, which in oxides usually puts it 0.2 to 0.7 eV under the highest, and with nitrogen can put it further. Its conduction edge passes over up to as many empty levels that are spread over fewer than ten atoms.", "notes_on_the_results": {"caveats": ["Half or more of this design's stacks partly crystallised, so its mean barriers aren't those of a wholly amorphous insulator."]}, "run_times": ["r²SCAN and HSE06 on the channel's crystal (8 atoms): 8 s on 16 vCPUs (Intel Xeon).", "melt, quench and vibrations of the glass with PET-MAD, 6 runs (102 atoms): 833 to 969 s each on 4 vCPUs (Intel Xeon).", "r²SCAN relaxation of the glass in the DFT code, 6 runs (102 atoms): 126 to 508 s each on 16 vCPUs (AMD EPYC, Intel Xeon).", "levels of the glass in the DFT code, once with HSE06 and twice with dielectric-dependent PBE0, 6 runs (102 atoms): 222 to 388 s each on 16 vCPUs (AMD EPYC, Intel Xeon).", "melt and quench of the insulator on the channel with PET-MAD, 10 runs (272 atoms): 815 to 1,704 s each on 16 vCPUs (AMD EPYC, Intel Xeon).", "r²SCAN relaxation of the stack in the DFT code, 10 runs (368 atoms): 173 to 421 s each on 16 vCPUs (AMD EPYC, Intel Xeon)."]}